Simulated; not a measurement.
{"formula": "Hf2TiPd", "space_group": "P4/mmm", "property": "magnetic ground state among collinear orders", "method": {"name": "r²SCAN", "program": "dft", "known_error": "On metals with no moment on V to Ni or in an f shell in our tests, it told rightly whether a magnet has a net moment or is an antiferromagnet in 4 of 7, gave moments to 7 of 18 that have no magnetic order, and made weak magnets' moments several times too large. Its competing phases and elements may have used any of our builds. Put on one zero, their energies agreed within 0.13 meV per atom in nine of ten, but about one magnetic run in fifty ended in another state."}, "notes": ["The moments are spins alone, and a site's is that within a sphere whose radius is about 0.4 of its atom's shortest bond.", "The values with spin–orbit coupling rest on a further run, with no atom moved and the spins started along c. All the others leave it out.", "r²SCAN can give a metal moments that are too large, or that the real one lacks, and can choose the wrong order."], "caution": "Some of these results are doubtful; see the notes after them.", "values": {"magnetic_order": "antiferromagnetic", "kind_of_order_is_decided_in_this_method": true, "net_moment_μB_per_formula_unit": 0.0, "site_moments_μB": {"Ti": [1.25, -1.25]}, "with_spin_orbit": {"sizes_of_spin_moments_μB": {"Ti": 1.26}}, "without_it_on_the_same_k_points": {"sizes_of_spin_moments_μB": {"Ti": 1.26}}, "list_of_orders": [{"order": "the ground state's order (spins opposed in all of the Ti–Ti pairs at 3.36 Å and none at 6.71 Å)", "energy_meV_per_magnetic_atom": -119}, {"order": "spins opposed in all of the Ti–Ti pairs at 3.36 Å and 1/3 at 6.71 Å", "energy_meV_per_magnetic_atom": -94}, {"order": "spins opposed in half of the Ti–Ti pairs at 3.36 Å and 1/3 at 6.71 Å (0.7 μB on Ti)", "energy_meV_per_magnetic_atom": -23}, {"order": "no moments", "energy_meV_per_magnetic_atom": 0}]}, "structure": {"cell": {"a": 3.356, "c": 6.698}, "sites": [["Hf", "2g", 0, 0, 0.2552], ["Ti", "1c", 0.5, 0.5, 0], ["Pd", "1d", 0.5, 0.5, 0.5]], "relaxed_in": "r²SCAN", "starting_structure": "a calculated one from the Alexandria database"}, "ground_state": {"method": "r²SCAN", "program": "dft", "energy_above_hull_meV_per_atom": 41}, "notes_on_the_results": {"notes": ["By their coarse meshes of k-points, the list's energies can be several meV off.", "Spins are opposed in all of the Ti–Ti pairs at 3.36 Å and in none at 4.75 Å. The spins form alternating (110) layers, 2.4 Å apart.", "This is the lowest state found from 22 collinear starts. The list's distances and energies, per Ti, are from rougher runs with fewer k-points, on one structure close to the final one. With the two compared states relaxed and with the full k-points, this state lies 50 meV per Ti below the state without moments."]}}